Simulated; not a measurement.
{"material": "amorphous SiO₂/largely crystalline HfO₂ with an oxide layer of 50% B and 50% Mo", "family": "dipole layers between amorphous silica and largely crystalline hafnia", "design": {"dopant": "Mo", "codopant": "B", "share": 50}, "added_cations_1e14_per_cm2": {"B": 3.63, "Mo": 3.63}, "method": "Learned potentials made this structure. NEP89 quenched the two films, and PET-MAD relaxed them, and then, with every mass set to 25 u, melted the middle of the stack at 5000 K, held it at 3200 K for 4.5 ps, cooled it to 1400 K in 9 ps and then to 100 K, and relaxed it. r²SCAN in our DFT code at 500 eV (PAW, Γ point, dipole correction) then relaxed it for up to 12 steps, towards 0.12 eV/Å. Atoms tagged 0 stayed where the potentials put them, and those tagged 2 moved as one body. The undoped stacks' and crystalline oxides' values were calculated beforehand in our DFT code, with the same PAW files. A threshold shift is the vacuum step of a blank, which is the same stack with a layer of HfO₂, less this stack's.", "check_against_measurements": {"summary": "This method missed its check against measured shifts twice. At first, against the stack with no layer, only three of La, Al, Y, Mg and Sc had the right sign, where four were asked. The blank was brought in after that, and Ti, Ta, Sr and three lanthanides were tried, the last with Y standing in for them in the melt. Differences between layers were then 0.32 V off (root mean square), where 0.25 was allowed and predicting no change gives 0.44. Against the blank, ten of the 11 shifts were too negative, and two of the three measured as positive weren't reproduced. The most negative shift was about twice the largest reported for it, and for the four new elements with negative measured shifts, differences were no better than predicting none. So the check supports a large change's direction, and not its size. Most measured doses are unknown, and two values are inferred from abstracts. The other elements, and the gap, thickness and energy, are unchecked.", "properties": {"threshold shift": {"bar": "missed, with differences between layers 0.32 V off, where 0.25 was allowed and predicting no change gives 0.44, and two of three measured positive shifts not reproduced", "least_change_taken_as_resolved": "0.75 V"}}}, "limits": "There is no silicon channel, gate metal or fixed charge, and the layer was put at the interface by hand. The potentials have no explicit long-range electrostatics. PET-MAD's energies favour large dipoles more than r²SCAN's do, so it probably exaggerates differences between layers. The slab's free faces can set its gap. The melt's height is fixed by an assumed volume for each oxide, which the added thickness mostly repeats.", "zero_of_the_shifts": "The blank only adds HfO₂ to HfO₂, which should shift nothing, yet its vacuum step lies 0.26 ± 0.05 V from that of the stack with no layer, for an unknown cause. So the zero of these shifts is unsure by about that much, and those from the blank were mostly more negative than the measured ones. This layer's mean shift is negative from the blank and positive from the stack with no layer, so the calculation doesn't show which way it moves a threshold.", "cells": 122, "threshold_shift_V": {"mean": -0.224, "standard_error": 0.072}, "added_thickness_angstrom": {"mean": 3.355, "standard_error": 0.029}, "slab_gap_r2SCAN_plus_HSE06_opening_eV": {"mean": 3.243, "standard_error": 0.053}, "energy_per_cation_from_crystalline_oxide_eV": {"mean": -0.076, "standard_error": 0.036}, "single_cells_shifts_V": [-0.21, 0.19, 0.04, 0.42, -1.38, -1.01, -0.73, -0.49, -1.55, -0.15, -0.85, -0.09, 0.52, -0.27, -1.26, 0.1, 1.75, -0.01, 0.1, 0.12, 0.37, -1.36, 0.45, 2.17, -1.21, -0.83, -0.89, -1.04, -0.78, -0.44, 0.5, -0.3, -0.04, -0.89, -1.23, 0.96, -0.77, 0.52, 0.09, -0.15, -0.35, -0.16, -0.32, 1.06, -1.05, 0.03, 0.03, -1.75, -0.34, 0.25, 0.48, 0.28, -0.19, -0.37, -1.38, -1.92, -1.06, 0.69, -0.58, 1.0, 0.0, 0.22, 0.35, -0.65, -0.35, -0.69, -0.19, 0.68, -0.67, 0.35, -1.14, -1.5, -0.83, -1.62, -0.48, 1.05, 0.58, -0.55, -1.27, 0.2, -0.14, 0.82, -1.23, -1.66, -0.09, -0.63, 1.16, 0.34, -0.71, -1.34, -0.97, -0.34, -0.69, -1.36, -0.64, 0.04, 0.75, 1.07, -0.83, -0.04, 0.04, -0.36, -0.43, -1.12, 0.72, 0.72, 0.02, -0.45, 0.95, 0.35, 0.94, 0.01, -0.71, -0.77, -1.46, 0.36, 0.69, 1.66, -0.63, 0.55, -0.15, 0.03], "report": "Means over 122 cells, each ± its standard error. Learned potentials melted, quenched and relaxed them, and r²SCAN relaxed their middles further.\nLeft out: 6 because the gap was under 0.2 eV.\nThreshold shift from the blank: −0.22 ± 0.07 V. Single cells scatter by 0.80 V, with quartiles of −0.78, −0.19 and +0.34 V.\nThat is a dipole of −0.08 ± 0.03 D for each added cation, counted positive where the hafnia's side is positive.\nFrom the stack with no layer, the shift would be +0.05 ± 0.08 V. The check against measurements didn't settle which zero is better. The two zeros give opposite signs here.\nFormal ionic charges on the same atoms, with no electronic screening, would give +0.23 ± 0.36 V from the blank.\nIn 4 of the cells, HSE06 at fixed atoms moves the shift by −0.03 ± 0.02 V. That isn't included.\nNo measured shift was compared for B.\nNo measured shift was compared for Mo.\nB: effective coordination number 3.0, with B–O bonds of 1.37 Å. Of its oxygens, 24% also bind Si and 51% Hf. Its depths have a standard deviation of 2.3 Å.\nMo: effective coordination number 4.1, with Mo–O bonds of 1.79 Å. Of its oxygens, 13% also bind Si and 51% Hf. Its depths have a standard deviation of 1.6 Å.\nAgainst the stack with no layer, Si–O–Si bridges change by +1.0 ± 0.2 a cell, and oxygens on just one Si by −1.8 ± 0.3. Against the blank, whose HfO₂ itself opens about two bridges, they change by +3.0 ± 0.2 and −6.0 ± 0.3.\nThickness added to the stack with no layer: +3.35 ± 0.03 Å. The melt was held 3.12 Å taller, by an assumed 43.0 Å³ for each added cation with its oxygen, so this thickness mostly repeats an input.\nGap of the whole slab: 3.24 ± 0.05 eV, against 5.09 in the blank. It is r²SCAN's mean of 2.20 eV, plus the 1.05 eV that HSE06 adds in 4 of the cells.\nIn r²SCAN the highest filled state lies 95% on O, with 46% in the two unmelted outer layers. In r²SCAN the lowest empty state lies 58% on Mo, 38% on O, with 0% in the two unmelted outer layers. A state's shares are as our DFT code divides it among the atoms, and another division would give other shares.\nEnergy to take in a cation from B₂O₃ (space group 152, relaxed in r²SCAN in VASP) and MoO₃ (space group 52, relaxed in r²SCAN in VASP): −0.08 ± 0.04 eV. It includes what the fast quench leaves in the glass.\nr²SCAN's root mean square force on the melted atoms was 0.19 eV/Å before it relaxed them. The largest force left in a cell has a median of 0.10 eV/Å, and is at most 1.63.", "run_times": ["melt and quench of 2 cells with the learned potential PET-MAD, 64 runs (170 atoms): 2,168 to 5,358 s each on 4 vCPUs (AMD EPYC, Intel Xeon).", "r²SCAN relaxation in our DFT code, 128 runs (170 atoms): 112 to 1,341 s each on 16 vCPUs (AMD EPYC, Intel Xeon).", "HSE06 single point in our DFT code, 4 runs (170 atoms): 652 to 922 s each on 16 vCPUs (AMD EPYC, Intel Xeon)."]}